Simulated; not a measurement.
{"formula": "RhRuO4", "space_group": "Cmmm", "property": "band gap", "method": {"name": "HSE06, without phonons or spin–orbit coupling", "program": "dft", "known_error": "In our tests HSE06 left no gap in two magnets that are measured to have one of about 1 eV or more."}, "notes": ["The calculation keeps the crystal's symmetry, so it could miss a gap that needs orbitals or charges to order, or atoms to pair.", "Spin–orbit coupling, which is left out, can open a gap in a partly filled 4d or 5d shell.", "An atomic sphere holds only a third to three quarters of a 4d or 5d ion's spin.", "The remaining notes are on the crystal's structure and ground state.", "Without a U, r²SCAN can turn an insulating oxide or halide with moments into a metal.", "r²SCAN can give a metal moments that are too large, or that the real one lacks, and can choose the wrong order."], "caution": "The crystal's structure or ground state is in some doubt; see the notes after the results.", "structure": {"cell": {"a": 6.305, "b": 6.386, "c": 3.1}, "sites": [["Rh", "2a", 0, 0, 0], ["Ru", "2c", 0.5, 0, 0.5], ["O", "4h", 0.1979, 0, 0.5], ["O", "4i", 0, 0.3099, 0]], "relaxed_in": "r²SCAN", "starting_structure": "a calculated one from the Open Quantum Materials Database"}, "values": {"band_gap_eV": 0.0, "sizes_of_the_largest_moments_within_atomic_spheres_μB": {"Ru": 0.54}}, "ground_state": {"method": "r²SCAN", "program": "dft", "energy_above_hull_meV_per_atom": 0, "band_gap_eV": 0.0, "magnetic_order": "antiferromagnetic"}, "notes_on_the_results": {"notes": ["The valence and conduction bands overlap, by at least 0.12 eV.", "The remaining notes are on the crystal's structure and ground state.", "The ground state leaves out spin–orbit coupling, which is strong on Ru, and can change or remove the moments, and with them the order and any gap."]}, "run_times": {"this_property": ["HSE06 single point with band energies, 2 runs (12 atoms, 108 k-points, bands at 8 k-points, spin-polarised): 3.4 to 5.9 min each on 16 vCPUs (AMD EPYC).", "PBEsol+U single point (12 atoms, 3×3×3 k-mesh, spin-polarised): 5 s on 4 vCPUs (AMD EPYC).", "PBEsol+U search for the lowest filling of the orbitals (12 atoms, 3×3×3 k-mesh, spin-polarised, light settings): 74 s on 4 vCPUs (AMD EPYC).", "PBEsol+U single point, 5 runs (12 atoms, 3×3×3 k-mesh, spin-polarised): 8 to 10 s each on 4 vCPUs (AMD EPYC), summing to 44 s.", "Together these used 2.6 vCPU-hours."]}}